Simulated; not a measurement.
{"material": "amorphous SiO₂/largely crystalline HfO₂ with an oxide layer of 50% Al and 50% Tc", "family": "dipole layers between amorphous silica and largely crystalline hafnia", "design": {"dopant": "Tc", "codopant": "Al", "share": 50}, "added_cations_1e14_per_cm2": {"Al": 3.63, "Tc": 3.63}, "method": "Learned potentials made this structure. NEP89 quenched the two films, and PET-MAD relaxed them, and then, with every mass set to 25 u, melted the middle of the stack at 5000 K, held it at 3200 K for 4.5 ps, cooled it to 1400 K in 9 ps and then to 100 K, and relaxed it. r²SCAN at 500 eV (PAW, Γ point, dipole correction) then relaxed it for up to 12 steps, towards 0.12 eV/Å. Atoms tagged 0 stayed where the potentials put them, and those tagged 2 moved as one body. The undoped stacks' and crystalline oxides' values were calculated beforehand in the DFT code, with the same PAW files. A threshold shift is the vacuum step of a blank, which is the same stack with a layer of HfO₂, less this stack's. In trials with Tc alone, no chain of bonds joined the silica to the hafnia in 8 of 11 cells. The shift of such a cell is that of two separate faces with the oxide between them, and not of a bonded gate stack.", "check_against_measurements": "This method missed its check: for six elements, differences between mean shifts were 0.32 V off, where 0.25 was allowed and predicting no change gives 0.44. That supports a large change's direction, and not its size. The other quantities are unchecked. Measured with Al alone, in other stacks: +40 mV for each 10¹⁴/cm² (Suarez-Segovia et al., IEEE Electron Device Letters), and +0.12 V for 0.56 nm of its oxide (Zheng et al., IEEE Transactions on Electron Devices, 2022). No measured shift was compared for Tc.", "limits": "There is no silicon channel, gate metal or fixed charge, and the layer was put at the interface by hand. The potentials have no explicit long-range electrostatics. PET-MAD's energies favour large dipoles more than r²SCAN's do, so it probably exaggerates differences between layers. The slab's free faces can set its gap. The melt's height is fixed by an assumed volume for each oxide, which the added thickness mostly repeats.", "note": "This is one small glass. Its step scatters from glass to glass by 0.6 to 1.2 V, depending on the layer, so only the mean of many is a prediction. A state's shares are as the DFT code divides it among the atoms, and another division would give other shares.", "zero_of_the_shifts": "The blank only adds HfO₂ to HfO₂, which should shift nothing, yet its vacuum step lies 0.26 ± 0.05 V from that of the stack with no layer, for an unknown cause. So the zero of these shifts is unsure by about that much, and those from the blank were mostly more negative than the measured ones.", "r2SCAN": {"vacuum_step_hafnia_less_silica_eV": -2.689, "slab_gap_eV": 1.445, "highest_filled_state_shares": {"Si": 0.04, "O": 0.95, "Hf": 0.0, "Tc": 0.0, "Al": 0.01}, "lowest_empty_state_shares": {"Si": 0.0, "O": 0.48, "Hf": 0.01, "Tc": 0.5, "Al": 0.01}, "threshold_shift_V": 1.422, "largest_force_left_eV_per_angstrom": 0.103, "dopants": {"Al": {"effective_coordination_number": 4.16, "oxygen_bond_angstrom": 1.782, "share_of_its_oxygens_on_Si": 0.44, "share_of_its_oxygens_on_Hf": 0.38}, "Tc": {"effective_coordination_number": 3.89, "oxygen_bond_angstrom": 1.712, "share_of_its_oxygens_on_Si": 0.0, "share_of_its_oxygens_on_Hf": 0.31}}, "Si_O_Si_bridges": 44, "oxygens_on_one_Si": 7, "O_O_bonds": 0}, "structure_from_the_learned_potentials": {"cell_angstrom": [10.5, 10.5, 31.0], "elements": "Si O Si O O O O O O Si O O Si O O O Si O O O Si O O O Si O O O O O Si O Si Si Si Si Si Si O O O O O Si Si O O O Si O O Si O Si Si O O Si O Si O O O O Si O O O O O Si O O O O Hf O O O O Hf O O Hf O Hf Hf O O O O O Hf O Hf O Hf O Hf Hf Hf O Hf O Hf O Hf O Hf O O Hf O O Hf O Hf O O O O O O Hf Hf Hf Hf O O O O Hf O O O O O O O O O Hf O O O Tc Al O O Tc O O O O Al O O O O O Tc O O O O O Al Tc Al O O O", "tags": "1101011001111011100000001111101011110001110010010010100110011011100100011222211212221212111121121112121222112221121122111211122112222222111122121111111111111111111111111111", "positions_angstrom": [[10.309, 1.709, 13.336], [0.122, 1.611, 14.907], [9.562, 9.841, 6.78], [0.584, 8.354, 12.175], [8.583, 8.67, 6.172], [0.864, 2.738, 12.645], [0.03, 0.325, 12.495], [3.155, 3.699, 8.335], [9.185, 4.072, 6.075], [3.534, 5.791, 11.754], [1.401, 7.867, 9.774], [9.249, 5.466, 16.472], [7.66, 8.274, 9.96], [2.905, 9.26, 8.067], [4.087, 8.814, 10.305], [7.86, 2.21, 10.646], [2.596, 9.015, 9.675], [1.441, 1.63, 7.77], [7.373, 2.01, 6.254], [2.531, 6.176, 7.785], [7.741, 3.559, 6.706], [5.068, 5.57, 8.064], [2.299, 7.861, 5.844], [6.284, 1.317, 8.526], [1.312, 9.932, 12.18], [1.494, 2.997, 10.126], [9.256, 8.615, 10.154], [6.169, 2.621, 12.609], [5.096, 0.47, 11.56], [8.574, 0.166, 7.796], [5.344, 9.448, 11.171], [7.752, 3.458, 8.362], [6.357, 6.96, 12.228], [6.855, 2.548, 9.427], [7.756, 2.829, 12.176], [5.026, 2.085, 11.566], [7.122, 0.737, 7.269], [2.515, 6.272, 6.167], [0.587, 4.054, 7.79], [2.365, 10.0, 13.369], [3.434, 2.224, 11.824], [3.522, 5.759, 10.136], [2.121, 0.061, 5.866], [1.067, 1.28, 6.202], [1.22, 7.077, 13.296], [4.037, 5.784, 5.69], [10.129, 0.573, 5.867], [9.95, 6.282, 10.969], [3.575, 5.255, 8.619], [0.416, 9.106, 7.291], [8.732, 1.992, 13.165], [7.108, 8.424, 6.87], [2.611, 6.939, 12.44], [5.492, 5.781, 6.504], [1.964, 9.177, 6.741], [6.754, 9.541, 10.366], [7.644, 6.702, 13.143], [1.657, 3.068, 8.507], [7.347, 8.009, 8.43], [2.081, 3.104, 11.655], [7.039, 6.984, 10.723], [6.373, 9.893, 6.711], [5.08, 5.904, 12.259], [2.649, 4.516, 12.172], [0.02, 7.708, 10.633], [0.985, 2.749, 5.492], [1.237, 5.369, 5.619], [5.438, 2.922, 10.19], [6.233, 7.219, 6.238], [6.572, 4.59, 6.178], [0.334, 4.105, 6.19], [0.04, 6.034, 13.448], [9.247, 1.806, 20.006], [2.357, 8.145, 23.687], [0.594, 3.212, 25.502], [4.106, 7.032, 23.974], [5.852, 5.625, 23.488], [0.351, 4.172, 21.213], [4.076, 1.49, 21.844], [7.61, 0.405, 25.439], [5.877, 0.166, 21.362], [4.102, 3.216, 25.5], [0.6, 0.403, 25.445], [4.1, 1.781, 23.976], [2.616, 1.31, 19.714], [0.606, 7.029, 23.98], [9.289, 5.347, 21.433], [7.598, 3.215, 25.498], [5.855, 6.745, 19.808], [0.538, 9.38, 21.77], [10.449, 4.18, 18.573], [7.791, 8.12, 17.907], [9.348, 4.364, 25.075], [0.715, 1.484, 21.633], [5.863, 5.558, 21.421], [2.344, 0.368, 23.49], [9.361, 0.163, 21.353], [2.402, 6.881, 19.978], [0.69, 2.598, 19.748], [2.348, 4.364, 25.076], [2.223, 0.019, 21.414], [5.85, 2.896, 23.68], [2.435, 10.475, 18.058], [4.098, 5.656, 25.442], [0.596, 1.778, 23.973], [4.112, 8.464, 25.502], [7.628, 8.113, 20.113], [0.598, 6.66, 21.824], [5.851, 4.366, 25.07], [7.606, 8.464, 25.5], [5.856, 8.148, 23.679], [4.233, 8.063, 19.904], [2.383, 3.845, 19.882], [9.349, 5.624, 23.495], [2.345, 5.377, 21.292], [7.551, 4.221, 21.071], [9.359, 9.617, 25.071], [9.359, 8.146, 23.687], [1.66, 9.494, 19.612], [4.078, 9.246, 15.509], [7.603, 1.522, 21.865], [0.611, 8.461, 25.508], [7.547, 6.79, 21.858], [4.094, 2.698, 20.154], [0.463, 7.924, 20.159], [7.601, 1.78, 23.969], [5.859, 9.614, 25.07], [9.241, 6.668, 19.968], [7.639, 9.522, 21.641], [5.853, 0.372, 23.488], [7.597, 5.657, 25.447], [7.606, 7.032, 23.975], [4.102, 0.405, 25.444], [2.347, 2.892, 23.69], [9.354, 0.371, 23.484], [2.342, 5.62, 23.492], [9.357, 9.25, 19.83], [3.985, 9.478, 21.341], [4.143, 6.734, 21.837], [1.607, 7.729, 14.695], [0.6, 5.653, 25.452], [2.357, 9.614, 25.076], [5.97, 1.766, 20.021], [9.348, 2.899, 23.682], [4.832, 3.699, 18.437], [6.324, 3.971, 17.528], [0.163, 0.793, 16.393], [1.431, 5.052, 16.377], [8.295, 4.31, 12.178], [5.062, 0.094, 16.131], [9.106, 10.437, 16.644], [3.889, 1.123, 16.968], [0.478, 7.061, 18.083], [6.308, 3.141, 16.072], [9.062, 5.81, 12.475], [1.506, 10.066, 16.278], [6.303, 10.372, 17.255], [5.621, 8.431, 12.416], [5.646, 0.91, 14.81], [4.321, 4.243, 21.389], [8.286, 8.869, 16.407], [0.771, 1.439, 17.933], [1.91, 10.148, 10.679], [5.967, 9.288, 19.851], [9.446, 7.919, 15.689], [6.493, 5.603, 17.2], [2.364, 9.241, 14.93], [0.16, 5.474, 17.378], [7.621, 2.552, 20.314], [3.783, 9.027, 18.232], [7.032, 8.922, 15.278], [7.605, 3.37, 18.562]]}, "structure_after_r2SCAN": {"cell_angstrom": [10.5, 10.5, 31.0], "elements": "Si O Si O O O O O O Si O O Si O O O Si O O O Si O O O Si O O O O O Si O Si Si Si Si Si Si O O O O O Si Si O O O Si O O Si O Si Si O O Si O Si O O O O Si O O O O O Si O O O O Hf O O O O Hf O O Hf O Hf Hf O O O O O Hf O Hf O Hf O Hf Hf Hf O Hf O Hf O Hf O Hf O O Hf O O Hf O Hf O O O O O O Hf Hf Hf Hf O O O O Hf O O O O O O O O O Hf O O O Tc Al O O Tc O O O O Al O O O O O Tc O O O O O Al Tc Al O O O", "tags": "1101011001111011100000001111101011110001110010010010100110011011100100011222211212221212111121121112121222112221121122111211122112222222111122121111111111111111111111111111", "positions_angstrom": [[10.297, 1.757, 13.284], [0.137, 1.645, 14.847], [9.562, 9.841, 6.78], [0.574, 8.393, 12.153], [8.583, 8.67, 6.172], [0.855, 2.79, 12.621], [0.02, 0.371, 12.453], [3.155, 3.699, 8.335], [9.185, 4.072, 6.075], [3.548, 5.811, 11.744], [1.399, 7.879, 9.767], [9.472, 5.413, 16.24], [7.655, 8.305, 9.95], [2.905, 9.26, 8.067], [4.065, 8.848, 10.329], [7.843, 2.23, 10.647], [2.588, 9.031, 9.662], [1.441, 1.63, 7.77], [7.373, 2.01, 6.254], [2.531, 6.176, 7.785], [7.741, 3.559, 6.706], [5.068, 5.57, 8.064], [2.299, 7.861, 5.844], [6.284, 1.317, 8.526], [1.292, 9.973, 12.12], [1.487, 3.024, 10.126], [9.252, 8.646, 10.148], [6.151, 2.678, 12.594], [5.111, 0.503, 11.567], [8.574, 0.166, 7.796], [5.341, 9.481, 11.166], [7.752, 3.458, 8.362], [6.363, 7.002, 12.232], [6.847, 2.557, 9.415], [7.739, 2.872, 12.161], [5.02, 2.116, 11.547], [7.122, 0.737, 7.269], [2.515, 6.272, 6.167], [0.587, 4.054, 7.79], [2.375, 10.043, 13.282], [3.427, 2.24, 11.807], [3.537, 5.765, 10.133], [2.121, 0.061, 5.866], [1.067, 1.28, 6.202], [1.228, 7.112, 13.249], [4.037, 5.784, 5.69], [10.129, 0.573, 5.867], [9.942, 6.309, 10.955], [3.575, 5.255, 8.619], [0.416, 9.106, 7.291], [8.717, 2.032, 13.147], [7.108, 8.424, 6.87], [2.603, 6.967, 12.377], [5.492, 5.781, 6.504], [1.964, 9.177, 6.741], [6.738, 9.566, 10.342], [7.652, 6.741, 13.149], [1.657, 3.068, 8.507], [7.347, 8.009, 8.43], [2.087, 3.137, 11.643], [7.043, 7.024, 10.731], [6.373, 9.893, 6.711], [5.084, 5.949, 12.268], [2.677, 4.534, 12.183], [0.012, 7.73, 10.609], [0.985, 2.749, 5.492], [1.237, 5.369, 5.619], [5.428, 2.945, 10.169], [6.233, 7.219, 6.238], [6.572, 4.59, 6.178], [0.334, 4.105, 6.19], [0.049, 6.074, 13.425], [9.373, 1.794, 19.869], [2.479, 8.083, 23.522], [0.716, 3.15, 25.338], [4.228, 6.969, 23.809], [5.973, 5.563, 23.323], [0.454, 4.139, 21.05], [4.204, 1.453, 21.677], [7.732, 0.343, 25.274], [5.997, 0.133, 21.192], [4.224, 3.154, 25.336], [0.722, 0.34, 25.28], [4.221, 1.718, 23.811], [2.738, 1.301, 19.566], [0.728, 6.966, 23.816], [9.408, 5.32, 21.263], [7.72, 3.152, 25.333], [5.973, 6.714, 19.642], [0.664, 9.336, 21.614], [10.629, 4.194, 18.405], [7.885, 8.097, 17.758], [9.47, 4.302, 24.911], [0.839, 1.446, 21.487], [5.991, 5.528, 21.252], [2.466, 0.306, 23.326], [9.484, 0.128, 21.186], [2.529, 6.862, 19.815], [0.82, 2.583, 19.598], [2.47, 4.301, 24.911], [2.344, -0.015, 21.245], [5.972, 2.834, 23.516], [2.548, 10.487, 17.911], [4.22, 5.593, 25.277], [0.718, 1.716, 23.809], [4.234, 8.401, 25.337], [7.751, 8.09, 19.939], [0.723, 6.62, 21.659], [5.973, 4.303, 24.905], [7.727, 8.402, 25.335], [5.978, 8.086, 23.514], [4.36, 8.047, 19.721], [2.516, 3.83, 19.749], [9.471, 5.562, 23.33], [2.482, 5.364, 21.13], [7.671, 4.188, 20.908], [9.481, 9.554, 24.906], [9.481, 8.084, 23.522], [1.767, 9.483, 19.448], [4.154, 9.302, 15.377], [7.719, 1.482, 21.7], [0.732, 8.399, 25.343], [7.668, 6.749, 21.695], [4.226, 2.681, 19.993], [0.588, 7.9, 19.992], [7.723, 1.718, 23.805], [5.98, 9.551, 24.906], [9.368, 6.651, 19.81], [7.764, 9.487, 21.477], [5.975, 0.309, 23.323], [7.719, 5.595, 25.283], [7.728, 6.969, 23.81], [4.224, 0.343, 25.279], [2.469, 2.83, 23.526], [9.476, 0.309, 23.319], [2.464, 5.558, 23.327], [9.482, 9.231, 19.669], [4.1, 9.441, 21.175], [4.262, 6.689, 21.674], [1.668, 7.749, 14.644], [0.722, 5.591, 25.288], [2.479, 9.552, 24.911], [6.096, 1.741, 19.853], [9.47, 2.836, 23.517], [4.99, 3.77, 18.328], [6.474, 3.987, 17.384], [0.237, 0.796, 16.296], [1.676, 5.054, 16.238], [8.28, 4.351, 12.172], [5.162, 0.124, 16.012], [9.195, 10.425, 16.575], [4.009, 1.168, 16.87], [0.608, 7.04, 17.914], [6.409, 3.131, 15.952], [9.06, 5.848, 12.46], [1.588, 10.092, 16.164], [6.412, 10.35, 17.112], [5.631, 8.474, 12.415], [5.756, 0.945, 14.706], [4.467, 4.202, 21.237], [8.382, 8.868, 16.263], [0.867, 1.443, 17.82], [1.872, 10.184, 10.618], [6.089, 9.266, 19.696], [9.55, 7.927, 15.555], [6.693, 5.602, 17.025], [2.43, 9.262, 14.815], [0.356, 5.457, 17.18], [7.744, 2.525, 20.151], [3.909, 9.054, 18.083], [7.148, 8.967, 15.118], [7.749, 3.354, 18.408]]}, "run_times": ["melt and quench of 2 cells with the learned potential PET-MAD, 64 runs (172 atoms): 3,551 to 6,414 s each on 4 vCPUs (AMD EPYC, Intel Xeon).", "r²SCAN relaxation, 128 runs (172 atoms): 168 to 1,793 s each on 16 vCPUs (AMD EPYC, Intel Xeon).", "HSE06 single point, 2 runs (172 atoms): 1,101 to 1,253 s each on 16 vCPUs (AMD EPYC, Intel Xeon)."]}